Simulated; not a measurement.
{"formula": "Sr2CuTe2F2", "space_group": "P-4m2", "property": "phonon spectrum", "method": {"name": "harmonic phonons by finite displacements in r²SCAN", "program": "The DFT code for the forces and phonopy 4.13 for the interpolation, with our own scripts for the force constants and sums", "known_error": "In our tests on crystals that r²SCAN makes metals without moments, the entropy at 298 K was typically 2% from the measured one and at worst 13% too low (13 crystals), the highest optical frequency at Γ, without any longitudinal shift, typically 4% and at worst 14% (14), and the zone's boundary wasn't tested."}, "notes": ["The force constants are from frozen waves at 6 distinct wavevectors, on a superlattice that is at least 8 Å across.", "The electrons are smeared by 0.15 eV, which weakens any anomaly that comes from the Fermi surface.", "On a superlattice under 10 Å across the displacements may be off by 5% or more, since it has few of the long waves on which they rest.", "The sums over the modes are given whether or not the crystal survives to each temperature, and leave out anharmonicity, thermal expansion and the electrons' part.", "The k-points can move a metal's low modes far: in our tests a denser mesh raised one by half in one metal, and made a large imaginary one real in another.", "An instability that the Fermi surface causes between the calculated wavevectors could be missed, as could a weak one to a uniform strain.", "The Debye temperature is that of a Debye spectrum with the same mean frequency, and can lie far from the usual one, which rests on the sound waves.", "The dispersion's lines are in the reciprocal axes of the conventional cell, and run from Γ up to the wave that doubles the primitive cell. A point with * is interpolated, which is least sure for the lowest branches, and can make a real mode imaginary. On a superlattice under 10 Å across, a low mode with * can be off by half or more, as one was in our test of HfVGe.", "The values leave out spin–orbit coupling."], "structure": {"cell": {"a": 4.166, "c": 9.352}, "sites": [["Sr", "2g", 0, 0.5, 0.3537], ["Cu", "1a", 0, 0, 0], ["Te", "2g", 0, 0.5, 0.8392], ["F", "1c", 0.5, 0.5, 0.5], ["F", "1d", 0, 0, 0.5]], "relaxed_in": "r²SCAN", "starting_structure": "a calculated one from the Open Quantum Materials Database"}, "values": {"has_imaginary_modes": false, "highest_frequency_cm-1": 312, "optical_frequencies_at_gamma_cm-1": [71, 71, 77, 83, 83, 114, 119, 119, 164, 164, 165, 168, 225, 226, 226, 268, 284, 284], "frequencies_at_zone_boundary_cm-1": {"Z": [41, 41, 45, 45, 52, 55, 91, 91, 114, 119, 119, 159, 164, 164, 176, 224, 226, 226, 268, 285, 285], "X": [51, 52, 62, 72, 82, 93, 96, 98, 101, 128, 157, 161, 164, 171, 177, 234, 241, 253, 257, 276, 279], "R": [58, 60, 62, 71, 73, 82, 96, 98, 105, 131, 155, 164, 165, 171, 174, 234, 241, 253, 257, 276, 279], "M": [69, 70, 80, 80, 87, 99, 99, 117, 119, 143, 158, 158, 170, 172, 176, 202, 202, 230, 237, 312, 312], "A": [72, 72, 78, 78, 83, 99, 99, 116, 119, 144, 158, 158, 168, 170, 179, 202, 202, 230, 237, 312, 312]}, "dispersion_cm-1": {"(ζ, 0, 0)": {"ζ = 0": [0, 0, 0, 71, 71, 77, 83, 83, 114, 119, 119, 164, 164, 165, 168, 225, 226, 226, 268, 284, 284], "ζ = 1/8*": [16, 22, 40, 63, 71, 78, 83, 89, 118, 118, 128, 160, 164, 165, 170, 222, 228, 235, 265, 282, 285], "ζ = 1/4*": [38, 42, 54, 62, 72, 84, 85, 100, 113, 125, 145, 154, 161, 168, 174, 224, 234, 250, 258, 276, 285], "ζ = 3/8*": [49, 56, 57, 64, 72, 90, 95, 106, 106, 126, 154, 157, 162, 170, 176, 228, 244, 248, 266, 267, 283], "ζ = 1/2": [51, 52, 62, 72, 82, 93, 96, 98, 101, 128, 157, 161, 164, 171, 177, 234, 241, 253, 257, 276, 279]}, "(ζ, ζ, 0)": {"ζ = 0": [0, 0, 0, 71, 71, 77, 83, 83, 114, 119, 119, 164, 164, 165, 168, 225, 226, 226, 268, 284, 284], "ζ = 1/8*": [22, 33, 52, 57, 76, 81, 84, 91, 121, 124, 128, 158, 161, 169, 171, 219, 233, 241, 263, 275, 290], "ζ = 1/4*": [48, 54, 59, 66, 86, 87, 94, 107, 126, 131, 147, 152, 158, 169, 176, 213, 236, 249, 250, 274, 300], "ζ = 3/8*": [63, 68, 74, 78, 86, 87, 106, 108, 128, 135, 158, 161, 163, 168, 177, 207, 218, 233, 240, 302, 309], "ζ = 1/2": [69, 70, 80, 80, 87, 99, 99, 117, 119, 143, 158, 158, 170, 172, 176, 202, 202, 230, 237, 312, 312]}, "(0, 0, ζ)": {"ζ = 0": [0, 0, 0, 71, 71, 77, 83, 83, 114, 119, 119, 164, 164, 165, 168, 225, 226, 226, 268, 284, 284], "ζ = 1/8*": [11, 11, 14, 68, 68, 75, 85, 85, 114, 119, 119, 163, 164, 164, 170, 225, 226, 226, 268, 284, 284], "ζ = 1/4*": [22, 22, 28, 61, 61, 71, 88, 88, 114, 119, 119, 161, 164, 164, 173, 224, 226, 226, 268, 285, 285], "ζ = 3/8*": [33, 33, 41, 53, 53, 63, 90, 90, 114, 119, 119, 160, 164, 164, 175, 224, 226, 226, 268, 285, 285], "ζ = 1/2": [41, 41, 45, 45, 52, 55, 91, 91, 114, 119, 119, 159, 164, 164, 176, 224, 226, 226, 268, 285, 285]}}, "density_of_states": {"bin_width_cm-1": 20, "percent_of_modes": [1, 1, 7, 13, 12, 8, 7, 8, 16, 0, 3, 8, 7, 4, 5, 2]}, "mean_frequency_cm-1": 151, "mean_frequency_by_element_cm-1": {"Sr": 122, "Cu": 132, "Te": 97, "F": 244}, "debye_temperature_of_the_mean_frequency_K": 290, "widest_gap_cm-1": 23, "branch_groups": [{"branches": 15, "range_cm-1": [0, 179], "kinetic_energy_percent": {"Te": 40, "Sr": 38, "Cu": 20}}, {"branches": 6, "range_cm-1": [202, 312], "kinetic_energy_percent": {"F": 94}}], "zero_point_energy_meV_per_atom": 28.1, "vibrational_free_energy_meV_per_atom": {"50 K": 27, "100 K": 22, "200 K": 0, "298 K": -34, "600 K": -179, "1000 K": -432}, "vibrational_entropy_J_per_K_mol_atoms": {"50 K": 5.2, "100 K": 14.2, "200 K": 28.0, "298 K": 37.2, "600 K": 54.1, "1000 K": 66.8}, "isochoric_heat_capacity_J_per_K_mol_atoms": {"50 K": 9.0, "100 K": 16.9, "200 K": 22.2, "298 K": 23.6, "600 K": 24.6, "1000 K": 24.8}, "isochoric_specific_heat_at_298_K_J_per_g_K": 0.311, "mean_on_site_force_constant_N_per_m": {"Sr": 88, "Cu": 74, "Te": 85, "F": 69}, "rms_displacement_along_one_axis_at_298_K_Å": {"Sr": 0.122, "Cu": 0.127, "Te": 0.118, "F": 0.122}, "rms_displacement_along_one_axis_at_0_K_Å": {"Sr": 0.045, "Cu": 0.05, "Te": 0.041, "F": 0.064}, "rms_displacement_by_axis_at_298_K_Å": {"Sr": {"c": 0.159, "perpendicular to c": 0.098}, "Cu": {"c": 0.139, "perpendicular to c": 0.121}, "Te": {"c": 0.127, "perpendicular to c": 0.113}, "F": {"c": 0.151, "perpendicular to c": 0.104}}}, "ground_state": {"method": "r²SCAN", "program": "dft", "energy_above_hull_meV_per_atom": 55, "magnetic_order": "none"}, "notes_on_the_results": {"notes": ["The zone's boundary is listed only where a wave doubles the cell. The softest mode there has 41% of its kinetic energy on Sr, 34% on Te and 16% on Cu, and moves the atoms mostly perpendicular to c."]}, "run_times": {"this_property": ["r²SCAN single point (7 atoms, 576 k-points): 14 s on 4 vCPUs (AMD EPYC).", "r²SCAN single point, 35 runs: from 15 s (7 atoms, 576 k-points) to 2.8 min (14 atoms, 288 k-points) on 16 vCPUs, summing to 19 min.", "phonopy, phonon spectrum and thermal properties from given force constants (7 atoms): 2 s on 4 vCPUs (Intel Xeon).", "phonopy, phonon density of states from given force constants (7 atoms): 2 s on 4 vCPUs (Intel Xeon).", "phonopy, phonon dispersion from given force constants (7 atoms): 1 s on 4 vCPUs (Intel Xeon).", "Together these used 5.1 vCPU-hours."]}}